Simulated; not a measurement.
{"formula": "Mg3Ga13", "space_group": "Amm2", "property": "plasma frequency and Fermi velocity", "method": {"name": "r²SCAN", "program": "The DFT code and BoltzTraP2 26.3.1", "known_error": "In our tests on 28 metals, its plasma frequencies missed the measured ones by 13% in the median and were mostly too high, most of all in the magnets Fe and FeSn, at 1.7 and 2.6 times the measured."}, "notes": ["BoltzTraP2 interpolated the bands from 16208 irreducible k-points. The sums over the Fermi surface are at 300 K, without spin–orbit coupling. The plasma frequency is Drude's, unscreened. All electrons are taken to have one mean free path λ, which isn't calculated. Correlations that make electrons heavier are left out."], "structure": {"cell": {"a": 8.226, "b": 8.256, "c": 8.476}, "sites": [["Mg", "2a", 0, 0, 0], ["Mg", "4c", 0.2684, 0, 0.2639], ["Ga", "2a", 0, 0, 0.493], ["Ga", "2b", 0.5, 0, 0.5269], ["Ga", "2b", 0.5, 0, 1.0048], ["Ga", "4c", 0.2351, 0, 0.749], ["Ga", "4d", 0, 0.2452, 0.2515], ["Ga", "4e", 0.5, 0.2339, 0.771], ["Ga", "8f", 0.252, 0.2514, 0.5104]], "relaxed_in": "r²SCAN", "starting_structure": "a calculated one from the Alexandria database"}, "values": {"plasma_frequency_eV": 6.92, "rms_fermi_velocity_1e5_m_per_s": 9.72, "resistivity_times_mean_free_path_1e-16_ohm_m2": 10.7, "lowest_plasma_frequency_eV": 6.75, "highest_plasma_frequency_eV": 7.05, "resistivity_times_mean_free_path_along_best_axis_1e-16_ohm_m2": 10.5, "resistivity_times_mean_free_path_along_worst_axis_1e-16_ohm_m2": 11.0}, "ground_state": {"method": "r²SCAN", "program": "dft", "energy_above_hull_meV_per_atom": 110, "magnetic_order": "none"}, "notes_on_the_results": {"notes": ["The plasma frequency is 7.05 eV along a, 6.97 along c and 6.75 along b, with a root mean square of 6.92. On their own k-mesh, these sums have 0.35 states per eV and atom at the Fermi level.", "The resistivity times λ is 10.5 × 10⁻¹⁶ Ω m² along a, 10.6 along c and 11.0 along b, with a harmonic mean of 10.7."]}, "run_times": {"this_property": ["r²SCAN single point with band energies, 26 runs (16 atoms, 150 k-points): from 15 s (bands at 55 k-points) to 3.2 min (bands at 1,621 k-points) on 16 vCPUs, summing to 39 min.", "BoltzTraP2, band interpolation and Boltzmann transport, 5 runs (16 atoms, 11 bands): from 10 s (55 irreducible k-points) to 40 s (2,184 irreducible k-points) on 4 vCPUs (Intel Xeon), summing to 96 s.", "BoltzTraP2, band interpolation and Boltzmann transport, 2 runs (16 atoms, 11 bands): 2.0 min (5,842 irreducible k-points) and 17 min (16,208 irreducible k-points) on 32 vCPUs (Intel Xeon).", "Together these used 21 vCPU-hours."]}}